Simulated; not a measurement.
{"formula": "LaRh3BAs", "space_group": "Cmcm", "property": "relaxed structure and formation energy", "method": {"name": "r²SCAN", "program": "dft", "known_error": "On alloys and other crystals with few anions or none in our tests, it missed measured formation enthalpies by 0.05 eV per atom and volumes by 1.5% on average. Its competing phases and elements may have used any of our builds. Put on one zero, their energies agreed within 0.13 meV per atom in nine of ten, but about one magnetic run in fifty ended in another state."}, "notes": ["A learned potential took the relaxation's first steps, and DFT finished it. No distortion of lower symmetry was looked for, except any that an order of spins or orbitals brings, so the crystal may be unstable against one.", "The hull is built from a list of measured and predicted phases of these elements, in the same method. Most of those were relaxed by a learned potential and then loosely by DFT, which in a few left the potential's cell as it was.", "In our tests the cohesive energies of 22 transition metals missed by 0.4 eV per atom on average, and a compound carries its elements' errors in proportion.", "The states at the Fermi level are averaged over about 0.1 eV.", "A label such as Rh1 counts that element's sites, in the structure's order.", "Our list of phases has no other structure of this formula, so none was compared."], "structure": {"cell": {"a": 5.73, "b": 12.192, "c": 5.819}, "sites": [["La", "4c", 0, 0.2414, 0.25], ["Rh", "4c", 0, 0.6877, 0.25], ["Rh", "8e", 0.2514, 0, 0], ["B", "4c", 0, 0.519, 0.25], ["As", "4c", 0, 0.8827, 0.25]], "relaxed_in": "r²SCAN", "before_relaxation": {"source": "a calculated one from the Alexandria database", "space_group": "Cmcm", "cell": {"a": 5.77, "b": 12.21, "c": 5.86}, "sites": [["La", "4c", 0, 0.2421, 0.25], ["Rh", "4c", 0, 0.6845, 0.25], ["Rh", "8e", 0.2499, 0, 0], ["B", "4c", 0, 0.5144, 0.25], ["As", "4c", 0, 0.8803, 0.25]]}}, "values": {"formation_energy_eV_per_atom": -0.804, "energy_above_hull_meV_per_atom": 70, "cohesive_energy_eV_per_atom": 5.69, "band_gap_eV": 0.0, "states_at_fermi_level_per_eV_per_atom": 0.38, "unenhanced_sommerfeld_coefficient_mJ_per_K2_per_mol_of_atoms": 0.9, "density_g_per_cm3": 8.71, "volume_Å3_per_atom": 16.94, "magnetic_order": "none", "dimensions_of_bonding": 3, "is_polar": false, "nearest_neighbours_Å": {"Rh–B": 2.05, "Rh–As": 2.38, "La–Rh": 2.94}, "neighbours": {"La": "8 Rh (2 at 2.94, 2 at 3.03 and 4 at 3.59 Å), 4 As (2 at 3.28 and 2 at 3.34 Å) and 1 B at 3.38 Å [2 more B at 3.94 Å]", "Rh1": "1 B at 2.06 Å, 1 As at 2.38 Å (B–Rh–As 180°), 4 La (2 at 2.94 and 2 at 3.03 Å) and 4 Rh at 3.06 Å", "Rh2": "2 B at 2.05 Å (92° apart), 2 As at 2.50 Å, 6 Rh at 2.85 to 3.06 Å and 2 La at 3.59 Å", "B": "5 Rh (4 at 2.05 and 1 at 2.06 Å) and 1 La at 3.38 Å [BRh₅La octahedron, uneven bonds, angles 84 to 96°]", "As": "5 Rh (1 at 2.38 and 4 at 2.50 Å) and 4 La (2 at 3.28 and 2 at 3.34 Å)"}, "lowest_mixture_of_other_formulas": [{"formula": "La2Rh9B6", "space_group": "P6/mmm", "share_of_atoms": 0.472, "formation_energy_eV_per_atom": -0.709, "structure_is_from": "the Materials Project"}, {"formula": "LaRh3As2", "space_group": "C2/m", "share_of_atoms": 0.333, "formation_energy_eV_per_atom": -0.96, "structure_is_from": "Alexandria"}, {"formula": "LaRh2As", "space_group": "Cmcm", "share_of_atoms": 0.111, "formation_energy_eV_per_atom": -1.006, "structure_is_by_analogy": true}, {"formula": "LaRhAs", "space_group": "I4_1md", "share_of_atoms": 0.083, "formation_energy_eV_per_atom": -1.285, "structure_is_from": "the Materials Project"}], "energy_above_that_mixture_meV_per_atom": 70}, "notes_on_the_results": {"notes": ["Through its 4 As, La shares edges with 4 La, and corners with 4 La (La–As–La 118 to 125°). That count leaves out Rh and B.", "The formation energy is relative to double hcp La, fcc Rh, α-rhombohedral B and black As (not its usual form).", "No lower state came from starting with parallel spins."]}, "run_times": {"relaxation_and_ground_state": ["The learned potential PET-MAD, first guess at the structure, which DFT may not use (12 atoms): 12 s on 4 vCPUs (AMD EPYC).", "r²SCAN single point, 4 runs (12 atoms): from 7 s (144 k-points, light settings) to 25 s (48 k-points, spin-polarised) on 4 vCPUs, summing to 58 s.", "r²SCAN single point (12 atoms, 480 k-points): 10 s on 16 vCPUs (AMD EPYC).", "r²SCAN relaxation (12 atoms, 200 k-points, 6 steps): 7 s on 16 vCPUs (AMD EPYC).", "r²SCAN single point with band energies (12 atoms, 300 k-points, bands at 207 k-points): 18 s on 16 vCPUs (AMD EPYC).", "Together these used 14 vCPU-minutes."]}}